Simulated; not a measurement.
{"material": "amorphous Al₀.₇Si₀.₃O₀.₃₇N₀.₈₆ on GaN", "family": "amorphous insulators on GaN and silicon carbide", "design": {"channel": "GaN", "host": "Al", "guest": "Si", "share": 0.3, "nitrogen": 0.7}, "what": "one cell of amorphous Al₀.₇Si₀.₃O₀.₃₇N₀.₈₆", "formula": "Al42N52O21Si18", "method": "Quenched from the melt with the learned potential PET-MAD, which also gave the vibrations, and relaxed with its cell in r²SCAN (our DFT code). The gap with vibrations is from one snapshot, so its difference from the gap at rest is noisy. A gap is at Γ. It passes over one filled level for every 20 anions, and up to as many empty ones that are spread over fewer than ten atoms. Our DFT code is version 0.2.0, and VASP is version 6.6.1, in our patched build r10. PET-MAD gives forces in two ways, as the gradient of its energy and by a quicker direct prediction, which needn't agree with it. This cell was quenched with the gradient, and the glasses in the method's own check against measurements with the direct forces. The optical permittivity is from r²SCAN in VASP.", "check_against_measurements": {"summary": "Barriers for holes were compared with 18 photoemission values from three groups, mostly of simple oxides on GaN. A change of insulator within one group's values was 0.63 eV off, against 1.03 eV for predicting no change, but among the metal oxides alone it was hardly better than predicting no change. Barriers for electrons failed the same check (1.6 eV off, no better than no change), and oxynitrides, the interface's own dipole and the other properties are unchecked.", "properties": {"barrier for holes": {"bar": "missed, with an error in a change of 0.63 eV, where 0.5 was allowed and predicting no change gives 1.03", "least_change_taken_as_resolved": "0.65 eV"}}, "failed": {"barrier for electrons": "an error in a change of 1.63 eV, against a bar of 0.50 and 1.60 for predicting no change"}}, "known_limit": "Against 12 measured cases on GaN and SiC, ten of this method's conduction edges were within about 0.8 eV, as often high as low. MgO's was about 3 eV too low, and that of an oxide of Al and Ti 1.5 eV too high. So a change in the barrier for electrons between insulators was no better than predicting none.", "caveats": ["By our own rule, a cell is partly crystallised if its cations' strongest Bragg peak is over half a perfect crystal's. Glassy ones have 0.15 to 0.4 of it, and some lie between.", "The hybrid's gaps of these glasses can miss those of real films by about 2 eV either way. Silica's is 9.9 eV against a measured 8.9 (Afanas'ev and Stesmans, 2000), and MgO's barriers on GaN are 2.3 eV for holes and 0.1 for electrons, against a measured 1.2 and 2.8 (Supardan and colleagues, 2019)."], "quench_ps": 14.1, "partly_crystallised": false, "density_g_cm3": 3.04, "optical_permittivity_zz": 3.773, "gap_ev": {"r2scan": 3.472, "hse06": 4.308, "dielectric_dependent_pbe0": 5.178, "dielectric_dependent_pbe0_with_vibrations": 4.828}, "cations": {"Al": {"anions_around": 4.238, "median_bond_angstrom": 1.88}, "Si": {"anions_around": 4.056, "median_bond_angstrom": 1.735}}, "largest_force_left_ev_angstrom": 0.035, "structure_from_learned_potential": {"lattice_angstrom": [[11.4, 0.0, 0.0], [0.0, 11.4, 0.0], [0.0, 0.0, 11.4]], "sites_fractional": [["Si", 0.396, 0.8805, 0.0031], ["Al", 0.6735, 0.8943, 0.9268], ["Si", 0.8559, 0.2892, 0.1787], ["Al", 0.2122, 0.8867, 0.8937], ["O", 0.8683, 0.527, 0.2736], ["Al", 0.7873, 0.3003, 0.7184], ["N", 0.0914, 0.6729, 0.1332], ["Al", 0.2019, 0.0505, 0.4373], ["N", 0.3388, 0.2265, 0.072], ["Si", 0.4249, 0.5398, 0.1894], ["O", 0.3331, 0.8313, 0.1273], ["Al", 0.6918, 0.1657, 0.2753], ["O", 0.7087, 0.1813, 0.4295], ["O", 0.5185, 0.8553, 0.2489], ["Al", 0.8144, 0.9762, 0.1603], ["Si", 0.8405, 0.8065, 0.3196], ["Al", 0.0895, 0.139, 0.8212], ["N", 0.3074, 0.0248, 0.3126], ["N", 0.1387, 0.5918, 0.8844], ["N", 0.9615, 0.7288, 0.3683], ["Al", 0.0593, 0.305, 0.356], ["Al", 0.4322, 0.6047, 0.4316], ["N", 0.9376, 0.0869, 0.884], ["Al", 0.6439, 0.9207, 0.4011], ["N", 0.1171, 0.1534, 0.9904], ["N", 0.4624, 0.5877, 0.0523], ["Al", 0.7677, 0.333, 0.4409], ["Si", 0.628, 0.4837, 0.5803], ["N", 0.0605, 0.7223, 0.6974], ["Al", 0.0322, 0.805, 0.2186], ["N", 0.3419, 0.7845, 0.8958], ["N", 0.5171, 0.3124, 0.831], ["Si", 0.1552, 0.614, 0.7321], ["N", 0.3907, 0.9013, 0.6646], ["Al", 0.6635, 0.6218, 0.8135], ["O", 0.7565, 0.0116, 0.0156], ["N", 0.4966, 0.5367, 0.5627], ["N", 0.3636, 0.3349, 0.6718], ["Al", 0.0466, 0.684, 0.9778], ["Si", 0.159, 0.517, 0.4917], ["N", 0.3278, 0.4504, 0.8962], ["Al", 0.8572, 0.0391, 0.7546], ["Al", 0.8559, 0.4571, 0.9206], ["N", 0.2848, 0.9917, 0.0015], ["Si", 0.0438, 0.3768, 0.7281], ["Si", 0.6273, 0.343, 0.9185], ["Al", 0.978, 0.0609, 0.2919], ["N", 0.8631, 0.8156, 0.1639], ["N", 0.7119, 0.5774, 0.6695], ["N", 0.9309, 0.9313, 0.6662], ["Al", 0.6032, 0.7148, 0.2588], ["Al", 0.3986, 0.7524, 0.7364], ["Al", 0.407, 0.8863, 0.3559], ["N", 0.1774, 0.8284, 0.2908], ["Al", 0.1409, 0.5279, 0.2044], ["Si", 0.2684, 0.1403, 0.9746], ["Al", 0.0463, 0.2915, 0.0481], ["N", 0.2892, 0.5813, 0.2292], ["Al", 0.6915, 0.1135, 0.569], ["O", 0.9084, 0.5991, 0.9827], ["O", 0.5092, 0.6536, 0.8063], ["Al", 0.8218, 0.1649, 0.967], ["N", 0.6982, 0.6221, 0.1588], ["N", 0.7421, 0.3364, 0.267], ["Al", 0.9707, 0.1826, 0.5556], ["N", 0.9024, 0.4007, 0.7687], ["N", 0.1228, 0.4812, 0.6438], ["Al", 0.2225, 0.9559, 0.1899], ["O", 0.1805, 0.9071, 0.5241], ["N", 0.0596, 0.1326, 0.4168], ["Al", 0.3894, 0.6073, 0.9073], ["Al", 0.2223, 0.779, 0.4351], ["N", 0.4062, 0.3863, 0.2162], ["Al", 0.0323, 0.8632, 0.763], ["Al", 0.4379, 0.12, 0.3513], ["N", 0.3018, 0.6265, 0.7014], ["N", 0.0837, 0.2325, 0.6766], ["N", 0.4991, 0.9922, 0.4431], ["Si", 0.4515, 0.0212, 0.587], ["N", 0.5474, 0.1173, 0.6405], ["N", 0.376, 0.7529, 0.4318], ["N", 0.5355, 0.1381, 0.2217], ["N", 0.6882, 0.4843, 0.9167], ["Al", 0.6171, 0.5972, 0.0262], ["O", 0.7302, 0.2472, 0.8634], ["N", 0.6637, 0.3402, 0.6141], ["O", 0.8309, 0.742, 0.5713], ["N", 0.8817, 0.3174, 0.0288], ["N", 0.5251, 0.5772, 0.2989], ["O", 0.1422, 0.6612, 0.4935], ["Si", 0.3717, 0.3271, 0.8272], ["Al", 0.995, 0.726, 0.5507], ["N", 0.0762, 0.4849, 0.364], ["N", 0.535, 0.9276, 0.0119], ["Si", 0.1873, 0.4611, 0.934], ["Al", 0.5237, 0.2701, 0.673], ["Al", 0.4856, 0.2604, 0.1322], ["O", 0.8864, 0.9446, 0.3423], ["N", 0.7219, 0.5024, 0.456], ["O", 0.9977, 0.3002, 0.2127], ["Si", 0.9548, 0.576, 0.369], ["Al", 0.8087, 0.6953, 0.0654], ["O", 0.7275, 0.9354, 0.7805], ["O", 0.9306, 0.5689, 0.5172], ["N", 0.2868, 0.1962, 0.8343], ["N", 0.2152, 0.305, 0.2954], ["O", 0.6077, 0.3013, 0.0518], ["N", 0.3007, 0.4738, 0.4626], ["Si", 0.3376, 0.3597, 0.3641], ["N", 0.8458, 0.1366, 0.1974], ["Si", 0.2517, 0.9579, 0.6454], ["Si", 0.7931, 0.6026, 0.5523], ["N", 0.0531, 0.9792, 0.1659], ["Al", 0.5589, 0.9849, 0.1609], ["Al", 0.0323, 0.0042, 0.0052], ["O", 0.4183, 0.2574, 0.42], ["N", 0.1627, 0.9771, 0.764], ["Al", 0.2567, 0.2145, 0.669], ["N", 0.7007, 0.7296, 0.9386], ["N", 0.1611, 0.4109, 0.0809], ["Al", 0.3591, 0.4902, 0.6247], ["O", 0.714, 0.9603, 0.5346], ["Al", 0.7874, 0.8739, 0.6385], ["N", 0.7052, 0.7759, 0.3676], ["Al", 0.7095, 0.5071, 0.2809], ["Al", 0.2423, 0.7227, 0.1874], ["N", 0.8306, 0.16, 0.6471], ["N", 0.2978, 0.0876, 0.5746], ["N", 0.0564, 0.8486, 0.9323], ["O", 0.9254, 0.3083, 0.4643], ["O", 0.6877, 0.9904, 0.2568], ["O", 0.1008, 0.3641, 0.8671], ["Si", 0.2716, 0.328, 0.1573]]}, "structure_after_r2scan": {"lattice_angstrom": [[11.949, 0.135, 0.232], [0.135, 11.1, 0.107], [0.232, 0.107, 11.138]], "sites_fractional": [["Si", 0.3885, 0.8722, 0.0057], ["Al", 0.6539, 0.8879, 0.9226], ["Si", 0.865, 0.2811, 0.1794], ["Al", 0.2057, 0.876, 0.9022], ["O", 0.8895, 0.5251, 0.2587], ["Al", 0.7869, 0.314, 0.719], ["N", 0.0962, 0.6753, 0.1332], ["Al", 0.2138, 0.0537, 0.4414], ["N", 0.3299, 0.212, 0.0767], ["Si", 0.4233, 0.5341, 0.1865], ["O", 0.3498, 0.8223, 0.1432], ["Al", 0.6852, 0.1708, 0.268], ["O", 0.7038, 0.1878, 0.4284], ["O", 0.545, 0.8491, 0.2518], ["Al", 0.8044, 0.9783, 0.1626], ["Si", 0.8499, 0.8134, 0.3223], ["Al", 0.0737, 0.1166, 0.8141], ["N", 0.3171, 0.0204, 0.3129], ["N", 0.1331, 0.5959, 0.882], ["N", 0.9661, 0.7314, 0.3643], ["Al", 0.0558, 0.2916, 0.3698], ["Al", 0.4262, 0.5998, 0.4273], ["N", 0.9274, 0.0886, 0.9035], ["Al", 0.645, 0.9194, 0.4107], ["N", 0.1169, 0.1452, 0.9749], ["N", 0.4762, 0.5764, 0.0493], ["Al", 0.7712, 0.3339, 0.4463], ["Si", 0.629, 0.4991, 0.5659], ["N", 0.0558, 0.7257, 0.6923], ["Al", 0.0407, 0.8086, 0.2222], ["N", 0.3329, 0.771, 0.9038], ["N", 0.5202, 0.3264, 0.8285], ["Si", 0.1527, 0.6175, 0.7269], ["N", 0.3929, 0.9027, 0.6723], ["Al", 0.6547, 0.6295, 0.8007], ["O", 0.71, 0.9625, 0.0472], ["N", 0.4939, 0.526, 0.5546], ["N", 0.3658, 0.3371, 0.6746], ["Al", 0.0413, 0.6871, 0.9808], ["Si", 0.1592, 0.5128, 0.4886], ["N", 0.325, 0.4533, 0.901], ["Al", 0.8459, 0.0518, 0.7762], ["Al", 0.8569, 0.4704, 0.9195], ["N", 0.2739, 0.9792, 0.0111], ["Si", 0.0419, 0.3746, 0.7282], ["Si", 0.6243, 0.351, 0.918], ["Al", 0.9989, 0.0617, 0.3022], ["N", 0.8655, 0.8202, 0.165], ["N", 0.6936, 0.6131, 0.6419], ["N", 0.9414, 0.9681, 0.672], ["Al", 0.6095, 0.6998, 0.2697], ["Al", 0.3914, 0.7468, 0.7358], ["Al", 0.4175, 0.8797, 0.3478], ["N", 0.1772, 0.8292, 0.2923], ["Al", 0.1426, 0.5255, 0.2021], ["Si", 0.2641, 0.1317, 0.9727], ["Al", 0.0551, 0.2956, 0.011], ["N", 0.2863, 0.5725, 0.2132], ["Al", 0.6884, 0.1209, 0.5744], ["O", 0.9053, 0.6132, 0.9798], ["O", 0.5026, 0.6514, 0.8001], ["Al", 0.831, 0.1956, 0.9798], ["N", 0.7039, 0.6206, 0.1588], ["N", 0.7566, 0.3349, 0.2662], ["Al", 0.9667, 0.1564, 0.5716], ["N", 0.9056, 0.4009, 0.7721], ["N", 0.1175, 0.4806, 0.6415], ["Al", 0.2292, 0.9586, 0.1925], ["O", 0.1934, 0.9082, 0.5313], ["N", 0.0695, 0.122, 0.4338], ["Al", 0.3982, 0.6022, 0.9169], ["Al", 0.2252, 0.7801, 0.4377], ["N", 0.3948, 0.3764, 0.2135], ["Al", 0.036, 0.8704, 0.7575], ["Al", 0.4429, 0.1128, 0.3457], ["N", 0.2925, 0.6308, 0.6886], ["N", 0.0829, 0.2264, 0.6837], ["N", 0.5005, 0.9844, 0.4456], ["Si", 0.4525, 0.0261, 0.5901], ["N", 0.544, 0.1253, 0.6382], ["N", 0.3713, 0.7505, 0.4294], ["N", 0.5399, 0.1314, 0.2123], ["N", 0.6936, 0.488, 0.9067], ["Al", 0.6233, 0.5955, 0.026], ["O", 0.7317, 0.2542, 0.875], ["N", 0.6698, 0.3543, 0.6145], ["O", 0.8477, 0.7613, 0.5782], ["N", 0.9027, 0.3382, 0.0346], ["N", 0.5116, 0.5773, 0.2928], ["O", 0.1382, 0.6596, 0.4855], ["Si", 0.3786, 0.3272, 0.8315], ["Al", 0.9923, 0.7115, 0.5479], ["N", 0.0754, 0.4781, 0.3659], ["N", 0.5152, 0.9273, 0.9962], ["Si", 0.1889, 0.4669, 0.9342], ["Al", 0.5257, 0.2853, 0.6663], ["Al", 0.4742, 0.2528, 0.125], ["O", 0.8904, 0.9571, 0.3435], ["N", 0.72, 0.5125, 0.4373], ["O", 0.984, 0.2349, 0.2414], ["Si", 0.9586, 0.5738, 0.3646], ["Al", 0.8025, 0.7084, 0.0597], ["O", 0.7369, 0.939, 0.7873], ["O", 0.9086, 0.574, 0.5071], ["N", 0.3043, 0.1937, 0.8387], ["N", 0.2102, 0.2967, 0.3048], ["O", 0.5908, 0.3179, 0.0549], ["N", 0.2973, 0.4719, 0.4599], ["Si", 0.3312, 0.3516, 0.3635], ["N", 0.8104, 0.1448, 0.1407], ["Si", 0.2605, 0.9586, 0.6495], ["Si", 0.7724, 0.6465, 0.516], ["N", 0.0611, 0.981, 0.1726], ["Al", 0.578, 0.977, 0.1402], ["Al", 0.0275, 0.0038, 0.0149], ["O", 0.4144, 0.2501, 0.418], ["N", 0.1659, 0.9726, 0.7672], ["Al", 0.2612, 0.2165, 0.6799], ["N", 0.6927, 0.7263, 0.9327], ["N", 0.1565, 0.4021, 0.0824], ["Al", 0.3586, 0.4921, 0.6211], ["O", 0.7144, 0.9643, 0.5404], ["Al", 0.8067, 0.8961, 0.6398], ["N", 0.7225, 0.7603, 0.3898], ["Al", 0.7419, 0.5007, 0.2693], ["Al", 0.2428, 0.7218, 0.1878], ["N", 0.8188, 0.1652, 0.6556], ["N", 0.3039, 0.0917, 0.5778], ["N", 0.0515, 0.8522, 0.9328], ["O", 0.922, 0.296, 0.4732], ["O", 0.6955, 0.9957, 0.2771], ["O", 0.1034, 0.3694, 0.8676], ["Si", 0.265, 0.3191, 0.1608]]}, "run_times": ["r²SCAN and HSE06 on the channel's crystal in our DFT code (4 atoms): 11 s on 16 vCPUs (Intel Xeon).", "melt and quench of the insulator on the channel with PET-MAD, 10 runs (317 atoms): 790 to 1,867 s each on 16 vCPUs (AMD EPYC, Intel Xeon).", "r²SCAN relaxation of the stack in our DFT code, 10 runs (407 atoms): 288 to 998 s each on 16 vCPUs (AMD EPYC, Intel Xeon).", "melt, quench and vibrations of the glass with PET-MAD, on its energy's gradient, 6 runs (133 atoms): 2,555 to 2,663 s each on 4 vCPUs (Intel Xeon).", "r²SCAN relaxation of the glass in our DFT code, 6 runs (133 atoms): 135 to 362 s each on 16 vCPUs (AMD EPYC, Intel Xeon).", "levels of the glass in our DFT code, once with HSE06 and twice with dielectric-dependent PBE0, 6 runs (133 atoms): 129 to 363 s each on 16 vCPUs (AMD EPYC, Intel Xeon)."]}